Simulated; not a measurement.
{"formula": "RbLuMnS3", "space_group": "Cmcm", "property": "relaxed structure and formation energy", "method": {"name": "r²SCAN+rVV10", "program": "dft"}, "notes": ["A learned potential took the relaxation's first steps, and DFT finished it. No distortion of lower symmetry was looked for, except any that an order of spins or orbitals brings, so the crystal may be unstable against one.", "The hull is built from a list of measured and predicted phases of these elements, in the same method. Most of those were relaxed by a learned potential and then loosely by DFT, which in a few left the potential's cell as it was.", "In our tests the cohesive energies of 22 transition metals missed by 0.4 eV per atom on average, and a compound carries its elements' errors in proportion.", "A label such as S1 counts that element's sites, in the structure's order.", "Our list of phases has no other structure of this formula, so none was compared.", "Its gap is called direct or indirect in the zone of the magnetic cell, which is twice as large as the crystal's primitive cell and folds its bands.", "Without a U, the gap in r²SCAN+rVV10 of a compound with moments on an open d shell can be several times too narrow.", "r²SCAN+rVV10 can choose the wrong magnetic order, or give one to a crystal that really has none."], "values": {"formation_energy_eV_per_atom": -1.783, "energy_above_hull_meV_per_atom": 4, "cohesive_energy_eV_per_atom": 4.8, "band_gap_eV": 2.12, "gap_is_direct": false, "least_direct_gap_eV": 2.17, "density_g_per_cm3": 4.59, "volume_Å3_per_atom": 24.79, "magnetic_order": "antiferromagnetic", "kind_of_order_is_decided_in_this_method": true, "net_moment_μB_per_formula_unit": 0.0, "dimensions_of_bonding": 3, "is_polar": false, "nearest_neighbours_Å": {"Mn–S": 2.34, "Lu–S": 2.69, "Rb–S": 3.33}, "neighbours": {"Rb": "8 S (2 at 3.33, 4 at 3.49 and 2 at 3.60 Å)", "Lu": "6 S (4 at 2.69 and 2 at 2.71 Å) and 4 Mn at 3.31 Å [LuS₆ octahedron, angles 86 to 94°]", "Mn": "4 S (2 at 2.34 and 2 at 2.40 Å) and 4 Lu at 3.31 Å [MnS₄ tetrahedron, angles 106 to 121°]", "S1": "2 Mn at 2.40 Å (110° apart), 2 Lu at 2.71 Å and 2 Rb at 3.33 Å", "S2": "1 Mn at 2.34 Å, 2 Lu at 2.69 Å and 3 Rb (2 at 3.49 and 1 at 3.60 Å)"}, "shortest_distances_of_other_pairs_Å": {"Rb–Mn": 3.76, "Rb–Rb": 3.94, "Lu–Lu": 3.94, "Mn–Mn": 3.94}, "lowest_mixture_of_other_formulas": [{"formula": "RbLuS2", "space_group": "R-3m", "share_of_atoms": 0.667, "formation_energy_eV_per_atom": -2.129, "structure_is_from": "the Materials Project"}, {"formula": "MnS", "space_group": "F-43m", "share_of_atoms": 0.333, "formation_energy_eV_per_atom": -1.103, "structure_is_from": "the Materials Project"}], "energy_above_that_mixture_meV_per_atom": 4}, "structure": {"cell": {"a": 3.937, "b": 14.542, "c": 10.392}, "sites": [["Rb", "4c", 0, 0.2614, 0.25], ["Lu", "4a", 0, 0, 0], ["Mn", "4c", 0, 0.5409, 0.25], ["S", "4c", 0, 0.9462, 0.25], ["S", "8f", 0, 0.3796, 0.5545]], "relaxed_in": "r²SCAN+rVV10", "before_relaxation": {"source": "a calculated one from the Open Quantum Materials Database", "space_group": "Cmcm", "cell": {"a": 3.985, "b": 14.832, "c": 10.439}, "sites": [["Rb", "4c", 0, 0.2581, 0.25], ["Lu", "4a", 0, 0, 0], ["Mn", "4c", 0, 0.5373, 0.25], ["S", "4c", 0, 0.9434, 0.25], ["S", "8f", 0, 0.3829, 0.5571]]}}, "notes_on_the_results": {"notes": ["Through its 6 S, Lu shares edges with 2 Lu and 4 Mn, and corners with 2 Lu (Lu–S–Lu 146°). Through its 4 S, Mn shares edges with 4 Lu, and corners with 2 Mn (Mn–S–Mn 110°). That count leaves out Rb.", "The formation energy is relative to bcc Rb, hcp Lu (ferromagnetic in r²SCAN+rVV10, unlike the real metal; the moments lower that metal by about 25 meV per Lu atom), antiferromagnetic δ-Mn (lower in r²SCAN+rVV10 than its usual form) and orthorhombic S₈.", "The MnS in the mixture lies 13 meV per atom below its usual form, which is in space group Fm-3m (COD 9008675).", "The relaxed crystal is itself among the listed phases, one from OQMD."], "on_the_method": {"known_error": "On compounds with a large volume per atom in our tests, it missed measured formation enthalpies by 0.06 eV per atom and volumes by 1.7% on average. Its competing phases and elements may have used any of our builds. Put on one zero, their energies agreed within 0.13 meV per atom in nine of ten, but about one magnetic run in fifty ended in another state."}}, "run_times": {"relaxation_and_ground_state": ["The learned potential PET-OMat, first guess at the structure, which DFT may not use (12 atoms): 10 s on 4 vCPUs (Intel Xeon).", "r²SCAN+rVV10 single point, 4 runs (12 atoms, 48 k-points, spin-polarised): from 17 s (light settings) to 25 s on 4 vCPUs (Intel Xeon), summing to 84 s.", "r²SCAN+rVV10 single point, 9 runs (spin-polarised): from 11 s to 24 s (both of those: 24 atoms, 24 k-points, light settings) on 16 vCPUs (Intel Xeon), summing to 2.4 min.", "r²SCAN+rVV10 relaxation, 2 runs (spin-polarised): 14 s (12 atoms, 48 k-points, 6 steps) and 34 s (24 atoms, 20 k-points, 4 steps) on 16 vCPUs (Intel Xeon).", "r²SCAN+rVV10 single point with band energies, 2 runs (24 atoms, 72 k-points, spin-polarised): 74 s (bands at 44 k-points) and 90 s (bands at 70 k-points) on 16 vCPUs (Intel Xeon).", "Together these used 1.7 vCPU-hours."]}}